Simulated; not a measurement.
{"film": "Ru", "face": "Ru(0001)", "precursor": "Ru(tmm)(CO)3", "co_reactants": ["O3"], "abbreviations": {"tmm": "trimethylenemethane, C4H6"}, "about": "A calculated cycle of thermal atomic layer deposition (ALD), in growth on one face of the film itself, so it says nothing of nucleation on another material. Its values are calculated, and use a measurement only where they say so. The precursor and the process may never have been tried, and volatility wasn't calculated. * marks an adsorbed species, (g) a gas and (s) a solid. Formulas show which atoms are joined, and no multiple bonds.", "caveat": "In rev-vdW-DF2's tests of this slab with Cl, CO and an adatom, a finer k-mesh than the energies' moved an energy of adsorption by up to 0.01 eV (0.5%), a wider cell (where the site was the same) by 0.01 eV (0.6%), and more held layers by 0.07 eV (3.3%), where the percentages are of those energies' mean size.", "series": ["Thermal ALD on Ru(0001) with O3, in which the metal's precursor changes", "Thermal ALD on Ru(0001) from Ru(tmm)(CO)3, in which the co-reactant changes", "Thermal ALD from Ru(tmm)(CO)3 and O3, in which the film or its face changes"], "conditions": "Ru(tmm)(CO)3 at 10 Pa for 2 s, then O3 at 100 Pa for 10 s, each followed by 5 s in vacuum.", "method": {"slab": "The slab was cut from the crystal at rev-vdW-DF2's lattice (a = 2.711, c = 4.276 Å), and is 6.4 Å thick, with its lowest 50% of atoms held.", "dft": "Plane-wave PAW DFT in our DFT code. Each adsorbed fragment and each step was calculated alone on a slab about 11 to 14 Å wide. Learned potentials proposed poses and paths, and rev-vdW-DF2 gave the structures and the adsorbates' harmonic vibrations. r²SCAN+rVV10, optB88-vdW and RPBE are single points on those. optB88-vdW is close kin to rev-vdW-DF2, so their agreement shows little. RPBE has no dispersion, and can leave a molecule unbound on those structures, which acts as a false barrier to its landing, so its kinetics means little for bulky precursors.", "network": "The steps were listed by rule: the loss of each ligand, the scissions of small fragments, chosen transfers of H and of ligands, and the ways to volatile products. A step outside that list may be faster. A metal complex or silane that any of our cycles doses is taken only in the pose in which it lands, even where a step makes it on the face. Some have a form that is lower by 0.2 to about 2 eV, so such a step can be far too slow. A larger ligand breaks down only by the one or two routes that a rough search with the learned potential PET-MAD found easiest, and takes H in one order. That choice matters: for one Ru precursor, adding other cycles' carbon fragments cut the growth 7 to 600 times, and the precursor's own deposition thousands of times.", "rates": "Harmonic transition-state theory, on the adsorbates' own modes less a saddle's lowest, with those under 50 cm⁻¹ raised to that, and ideal gases with their full entropy. There's no tunnelling, and equivalent paths count once. Diffusion and a molecule's landing in its adsorbed state are assumed to have no barrier. An atom joins or leaves a solid, with no barrier, as a bare adatom. On a flat face a lone one usually lies well above the solid, so the last ligand may leave more easily at a real step or island. A metal atom can also do so with one of the face's O, as at a kink, and in a further run with one halogen. Either can give etching, which may or may not be real. Where DFT's layers of a compound film's own elements, or of Al or Zn, gather into islands, atoms also pass straight between those and the solids, which can speed etching as well as growth, though a step's values are a lone adatom's. Other atoms first have to leave theirs.", "simulation": "Our own mean-field rate equations, with 15 sites a nm² and nothing fitted to measurements, ran from the clean face for up to 100 cycles. Residues can go on building up for thousands, so even a growth that isn't marked as still changing may later fall, or stop. By-products never return, one with a metal, Si or B but no C or H leaves no faster than its vapour pressure in that functional allows (where it isn't also a reactant, and the calculated solids and 100 Pa of O2 can make it up; RPBE's is often many powers of ten above the others', and can give false etching), and the face keeps its structure. In a cycle, residues stay on top and block the face, and a solid that their chemical potentials favour is only noted. The precursor was also run by itself, on the steps that all its cycles on this face share, and once more with its metal's carbides, nitrides, oxides and phosphides free to grow and one atomic layer of the film within reach. Any carbon of its own can also become graphite, with no barrier, in a third such run, and in no other. In those three its own O, and its N except on a nitride, are crowded as its other fragments are. No other solid has a surface of its own, so the model can miss the growth of an oxide that ends a real window. The cycles ended sooner only where they repeated exactly, or were very slow to integrate. Any others are marked as still changing if their deposit varied by over 5% plus 0.005 atoms a nm² in the last 30, unless they swing. A swing's mean can depend on the time steps. Bare foreign adatoms that are under 1e-20 a site name no solid, unless the face also holds islands of them, or bare carbon chains.", "crowding": "A fragment's binding weakens as in DFT's layers of it, or of one with the same two or more atoms other than H, and steeply beyond the densest, which a small cell can make too sharp for a large ligand. Any other, and NH3, is raised by the layer's spreading pressure times its van der Waals footprint, and if it's volatile by at most its binding. Any attraction in DFT's layers is left out, unless single atoms gather into islands. A gas with a calculated vapour pressure counts as volatile above 1e-4 Pa, a sharp switch that can itself start or stop the growth. Only this cycle's own layers lend their curves, so another cycle on this face may crowd the same fragment differently. A molecule that may lie on top of the layer takes almost no room, so one that evaporates slowly can pile up past a layer. A metal complex's saddle is raised as its reactants are, and any other by the mean of its two sides. There are no hydrogen bonds between unlike species, so NH3 and H2O are hindered too much. In 5678 of our rev-vdW-DF2 calculations of a fragment or a saddle in a layer of another, made after this rule was chosen, the mean rise was 0.52 eV, and 0.80 eV by this rule, whose mean error was 0.50 eV (77% of the rises' mean size). 40% of those layers were of O, CO, Cl or F, and 75% on pure metals. A full layer can jam, since a step's products need their whole size in it, which can give a false lack of growth. Growth can be very sensitive to those sizes: making one residue 7% smaller cut one cycle's a hundredfold, and giving fragments that differ only in H their own sizes, in place of one, moved some onsets by over 200 K, in several functionals alike. The model also assumes that H crowds only H, that bare metal atoms crowd only each other, that a co-reactant's own O, N, halogen, Si, B, Al or Zn species crowd only each other (but for O beside a halide or oxide precursor), and that all the rest crowd each other. In DFT's layers those groups do crowd each other. The assumption stands in for a real layer's defects and for reactions on top of it, so the groups' amounts can add up to more than a real face holds. One further run has a single group. Where a layer was calculated in two cells, and its lone fragment binds more strongly in the wider one than in the narrower, that gain is left out, as is any smaller repulsion."}, "checks_against_measurements": ["This model missed our pass mark against published processes (70% of each outcome right, and temperatures within 50 K, better than guessing their median and 75% in order). So did an earlier version, whose cases guided its changes. It ran at its own doses, on flat faces, and is fitted to no case, but wasn't built blind to any. Growth counted, self-limited or not, at any temperature that the paper tried, unless one foreign solid stayed favoured. The figures are rev-vdW-DF2's. Its new cases are too few for a pass. Of 6 processes that grew the metal, it grew it in 3, but all of those are just old cases with one more dose. In 6 that grew an oxide or a nitride, it grew no metal, but nothing else either. For 7 precursors, its temperatures of decomposition were a mean 219 K from the published ones (42% of the absolute temperature; +162 K with its sign), or 120 K (23%; +40 K) if their carbon can become graphite, against 85 K for guessing their median. Many of the published ones are only upper bounds, and one is disputed. On the old cases, which are no test of the changes, it grew the metal in 19 of the 24 that did (RPBE in 4, and rev-vdW-DF2 in 2 if every adsorbate crowds every other), and wrongly in 3 of the 11 that didn't. It was off by 78 K (16%; +58 K) in 18 lowest reported temperatures of growth, against 47 K for guessing, and by 267 K (50%; +255 K) in 8 of decomposition, or 126 K (24%; +37 K) with graphite, against 86 K. Temperatures outside 50 to 650 °C count as those ends, and without graphite 9 of the 15 precursors didn't decompose below 650 °C. Most of the processes that grew the metal burn the ligands of Ru, Rh or Ir, and none confirms the model's growth from a chloride, or of a silicide or an aluminide.", "Against the tabulated enthalpies of 26 whole reactions of 12 precursors (halides, carbonyls and RuO₄), for each molecule of precursor, the mean absolute error was 1.57 eV (47% of the mean size) in rev-vdW-DF2, 1.59 (47%) in r²SCAN+rVV10, 1.94 (57%) in optB88-vdW and 1.76 (52%) in RPBE. Every one was too far uphill in every method, so the methods' spread doesn't show this error. VASP repeated three of them in all but RPBE, and was a further 0.05 to 0.36 eV uphill (2% to 13% of the error). In rev-vdW-DF2, 93 differences between them of over 0.3 eV (5.1 on average) were 15% off, and 95% had the right sign. So rev-vdW-DF2 missed our pass mark (0.5 eV and 15%). For 3 that burn two precursors' ligands, the mean absolute error was 5.53 eV (8.9% of the mean size) in rev-vdW-DF2, 4.46 (7.1%) in r²SCAN+rVV10, 5.67 (9.1%) in optB88-vdW and 4.88 (7.8%) in RPBE. So rev-vdW-DF2 missed our pass mark (the same).", "Against 15 barriers of small molecules on Ru, Rh, Ir and NiAl, derived from measurements (three are those of functionals that match molecular beams, one of them RPBE), the mean absolute error was 0.41 eV (46% of the mean size) in rev-vdW-DF2, 0.50 (55%) in r²SCAN+rVV10, 0.35 (39%) in optB88-vdW and 0.16 (18%) in RPBE. On average rev-vdW-DF2 put the 7 from the gas 0.56 eV (77%) too low, the 5 splittings on the surface 0.29 eV (31%) too low and the 3 recombinations 0.28 eV (22%) too high. In rev-vdW-DF2, 29 differences between them of over 0.2 eV (0.87 on average) were 58% off, and 86% had the right sign. So rev-vdW-DF2 missed our pass mark (0.2 eV and 25%, with differences under 50% off and 85% right in sign). RPBE met it. Trends between faces are barely tested. No measured case had a halogen, a precursor or a large ligand, or was on Mo or a silicide.", "Against 9 binding energies of H, O and small molecules on Ru, Rh and Ir, derived from measurements, the mean absolute error was 0.33 eV (29% of the mean size) in rev-vdW-DF2, 0.49 (43%) in r²SCAN+rVV10, 0.33 (29%) in optB88-vdW and 0.29 (25%) in RPBE. In rev-vdW-DF2, all of them were too strong. RPBE's error is mostly that of NH₃ and two alkanes, which it binds too weakly or not at all. In rev-vdW-DF2, 7 differences between them of over 0.2 eV (0.61 on average) were 25% off, and 100% had the right sign. So rev-vdW-DF2 missed our pass mark (0.2 eV and 25%, with differences under 50% off and 85% right in sign). Trends between faces are barely tested. No measured case had a halogen, a precursor or a large ligand, or was on Mo or a compound."], "this_network": {"fragments": 74, "steps": {"with a saddle": 128, "with no saddle on their lowest proposed path": 3, "with an estimated top": 3, "dropped, since a fragment of theirs falls apart by itself": 1}, "layers": 11}, "how_steps_are_given": "Each functional's list is the reaction energy and the barrier (electronic, in eV), and log10 of the rate constant per second at 200, 300 and 400 °C. All are for the bare face, and count from reactants that lie apart, so crowding changes them. A rate is the constant times each reactant's coverage, and a landing's is for one site at its dose's pressure. The bonds and the prefactor are rev-vdW-DF2's, and the prefactor goes with the electronic barrier at 300 °C. The lists of fastest steps rank only scissions, chosen transfers and desorption, and not additions or most other reverse steps, which may be faster.", "cycle": {"simulation": "rev-vdW-DF2's at 250 °C", "outcome": "self-limited growth", "its last cycle's balance for each Ru atom, to two figures, without traces but with side reactions, which an endless supply of gas can make huge": "Ru(tmm)(CO)3(g) + 4.2e+06 O3(g) → Ru(s) + 5.5 CO2(g) + 1.5 CO(g) + 3 H2(g) + 6.3e+06 O2(g)", "route": "One closed route along that cycle's net flows, for one unit of Ru. Others run beside it, so its net reaction needn't be the balance.", "net": {"reaction": "Ru(tmm)(CO)3(g) + 11 O3(g) → Ru(s) + 7 CO2(g) + 3 H2(g) + 11 O2(g)", "electronic energy, and free energy at 200, 300 and 400 °C with each gas at 1 bar, in eV": {"rev-vdW-DF2": [-37.51, -43.43, -44.61, -45.76], "r²SCAN+rVV10": [-42.45, -48.37, -49.55, -50.7], "optB88-vdW": [-38.07, -44.0, -45.17, -46.33], "RPBE": [-38.92, -44.85, -46.02, -47.18]}, "agreement": "The functionals agree on the sign at 300 °C, where they differ by up to 4.94 eV, or 11% of its mean size.", "by_other_methods": {"about": "Enthalpy at 298 K, partly from measurement. The gases and the solid's free atoms are in each method, in Gaussians, with rev-vdW-DF2's vibrations. The atoms condense by their elements' measured enthalpies of sublimation (CRC Handbook, 2000), and a compound forms from its elements in rev-vdW-DF2. It has no spin–orbit coupling, whose lowering of a heavy atom would put deposition further downhill. No rate or simulation uses it. Against the tabulated enthalpies of 12 reductions of gaseous halides and oxides by H₂, the mean absolute error was 0.46 eV (20% of the mean size) in ωB97M-V, 0.55 (23%) in ωB97M(2) and 0.35 (15%) in CCSD(T). So ωB97M-V missed our pass mark (0.5 eV and 15%). On the 26 reactions by which the slabs' methods were checked, the mean absolute error was 0.72 eV (21% of the mean size) in ωB97M-V, 0.85 (25%) in ωB97M(2) and 0.32 (9.4%) in CCSD(T). On the 3 that burn ligands, the mean absolute error was 1.68 eV (2.7% of the mean size) in ωB97M-V, 1.68 (2.7%) in ωB97M(2) and 0.32 (2.1%) in CCSD(T) (on the 1 that gave a value). No scored case had Rh or Ir.", "enthalpy_at_25_°C_eV": {"CCSD(T)": -41.36, "ωB97M-V": -45.27, "ωB97M(2)": -44.11}}}, "doses": [{"dose": "Ru(tmm)(CO)3", "sum": "Ru(tmm)(CO)3(g) + 3 O* → Ru(s) + 3 CO2(g) + 4/3 CHCC* + 7/3 H2(g)", "steps": [{"step": "Ru(tmm)(CO)3(g) → Ru(tmm)(CO)3*", "rev-vdW-DF2": [-3.4, 0.0, 3.7, 3.7, 3.6], "r²SCAN+rVV10": [-4.0, 0.0, 3.7, 3.7, 3.6], "optB88-vdW": [-3.22, 0.0, 3.7, 3.7, 3.6], "RPBE": [-1.07, 0.0, 3.7, 3.7, 3.6]}, {"step": "Ru(tmm)(CO)3* → Ru(CH2C(CH)CH2)(CO)3* + H*", "rev-vdW-DF2": [-0.92, 0.36, 10.1, 10.5, 10.9], "r²SCAN+rVV10": [-1.0, 0.38, 9.9, 10.4, 10.8], "optB88-vdW": [-0.76, 0.49, 8.8, 9.5, 10.0], "RPBE": [-0.58, 0.59, 7.6, 8.5, 9.2], "bonds_at_the_saddle": "C–H 1.55 Å", "log10_prefactor": 13.7}, {"step": "Ru(CH2C(CH)CH2)(CO)3* → Ru(CO)3* + CH2C(CH)CH2*", "note": "Its top isn't a converged saddle, but is held where a learned potential's was.", "rev-vdW-DF2": [-0.03, 0.51, 7.8, 8.9, 9.6], "r²SCAN+rVV10": [-0.03, 0.59, 7.0, 8.2, 9.0], "optB88-vdW": [-0.05, 0.41, 8.9, 9.8, 10.4], "RPBE": [-0.11, 0.17, 11.4, 11.8, 12.1], "log10_prefactor": 13.4}, {"step": "Ru(CO)3* → Ru(CO)2* + CO*", "note": "Its top isn't a converged saddle, but is held where a learned potential's was.", "rev-vdW-DF2": [-0.11, 0.21, 11.0, 11.3, 11.6], "r²SCAN+rVV10": [-0.18, 0.24, 10.7, 11.1, 11.4], "optB88-vdW": [-0.08, 0.23, 10.8, 11.2, 11.5], "RPBE": [-0.05, 0.26, 10.4, 10.9, 11.2], "log10_prefactor": 13.2}, {"step": "CH2C(CH)CH2* → CH2C(C)CH2* + H*", "rev-vdW-DF2": [-0.33, 0.27, 11.1, 11.5, 11.8], "r²SCAN+rVV10": [-0.38, 0.26, 11.2, 11.6, 11.8], "optB88-vdW": [-0.29, 0.3, 10.7, 11.2, 11.5], "RPBE": [-0.29, 0.3, 10.7, 11.2, 11.5], "bonds_at_the_saddle": "C–H 1.59 Å", "log10_prefactor": 13.8}, {"step": "CH2C(C)CH2* → CH2C(C)CH* + H*", "rev-vdW-DF2": [0.1, 0.64, 7.6, 8.6, 9.3], "r²SCAN+rVV10": [0.06, 0.63, 7.7, 8.7, 9.4], "optB88-vdW": [0.21, 0.74, 6.5, 7.7, 8.5], "RPBE": [0.19, 0.72, 6.8, 7.9, 8.7], "bonds_at_the_saddle": "C–H 1.65 Å", "log10_prefactor": 14.2}, {"step": "CH2C(C)CH* → CH2CC* + CH*", "rev-vdW-DF2": [-0.5, 0.8, 5.6, 7.0, 8.0], "r²SCAN+rVV10": [-0.6, 0.85, 5.0, 6.5, 7.6], "optB88-vdW": [-0.48, 0.77, 5.9, 7.2, 8.2], "RPBE": [-0.49, 0.66, 7.0, 8.2, 9.0], "bonds_at_the_saddle": "C–C 1.87 Å", "log10_prefactor": 14.0}, {"step": "Ru(CO)2* → Ru(CO)* + CO*", "rev-vdW-DF2": [0.18, 0.41, 9.1, 9.9, 10.5], "r²SCAN+rVV10": [0.25, 0.51, 8.0, 9.0, 9.7], "optB88-vdW": [0.07, 0.33, 10.0, 10.6, 11.1], "RPBE": [-0.23, 0.13, 12.1, 12.4, 12.6], "bonds_at_the_saddle": "Ru–O 3.27 Å", "log10_prefactor": 13.5}, {"step": "CH2CC* → CHCC* + H*", "rev-vdW-DF2": [-0.01, 0.69, 6.7, 7.8, 8.6], "r²SCAN+rVV10": [-0.09, 0.67, 7.0, 8.0, 8.8], "optB88-vdW": [0.07, 0.77, 5.9, 7.1, 8.0], "RPBE": [0.12, 0.8, 5.5, 6.8, 7.8], "bonds_at_the_saddle": "C–H 1.55 Å", "log10_prefactor": 13.9}, {"step": "Ru(CO)* → Ru* + CO*", "rev-vdW-DF2": [-0.19, 0.27, 10.0, 10.5, 10.9], "r²SCAN+rVV10": [-0.21, 0.27, 9.9, 10.5, 10.8], "optB88-vdW": [-0.22, 0.26, 10.1, 10.5, 10.9], "RPBE": [-0.22, 0.31, 9.6, 10.2, 10.6], "bonds_at_the_saddle": "Ru–C 2.84 Å", "log10_prefactor": 12.9}, {"step": "CO* + O* → CO2*", "times": "3", "rev-vdW-DF2": [1.39, 1.67, -4.9, -1.8, 0.4], "r²SCAN+rVV10": [1.45, 1.85, -6.7, -3.3, -0.9], "optB88-vdW": [1.46, 1.68, -5.0, -1.9, 0.3], "RPBE": [1.5, 1.68, -4.9, -1.8, 0.3], "bonds_at_the_saddle": "O–C 1.69 Å", "log10_prefactor": 12.9}, {"step": "CO2* → CO2(g)", "times": "3", "rev-vdW-DF2": [0.5, 0.5, 10.9, 11.8, 12.4], "r²SCAN+rVV10": [0.74, 0.74, 8.3, 9.7, 10.6], "optB88-vdW": [0.45, 0.45, 11.4, 12.2, 12.8], "RPBE": [-0.37, 0.0, 13.0, 13.1, 13.1], "log10_prefactor": 16.2}, {"step": "2 CH* → C2H2*", "times": "1/3", "rev-vdW-DF2": [0.42, 1.22, -0.2, 2.1, 3.7], "r²SCAN+rVV10": [0.53, 1.34, -1.6, 1.0, 2.7], "optB88-vdW": [0.45, 1.23, -0.4, 2.0, 3.6], "RPBE": [0.38, 1.17, 0.3, 2.5, 4.1], "bonds_at_the_saddle": "C–C 2.09 Å", "log10_prefactor": 12.8}, {"step": "C2H2* → CHC* + H*", "times": "1/3", "rev-vdW-DF2": [-0.07, 0.68, 7.3, 8.3, 9.1], "r²SCAN+rVV10": [-0.15, 0.65, 7.6, 8.6, 9.4], "optB88-vdW": [-0.02, 0.73, 6.7, 7.9, 8.8], "RPBE": [-0.01, 0.74, 6.6, 7.8, 8.7], "bonds_at_the_saddle": "C–H 1.59 Å", "log10_prefactor": 14.3}, {"step": "CHC* → C2* + H*", "times": "1/3", "rev-vdW-DF2": [0.48, 1.31, 0.7, 2.9, 4.5], "r²SCAN+rVV10": [0.42, 1.31, 0.7, 2.9, 4.5], "optB88-vdW": [0.52, 1.35, 0.3, 2.6, 4.2], "RPBE": [0.55, 1.37, 0.0, 2.4, 4.0], "bonds_at_the_saddle": "C–H 1.60 Å", "log10_prefactor": 14.4}, {"step": "C2* + CH* → CHCC*", "times": "1/3", "rev-vdW-DF2": [0.22, 1.22, -0.2, 2.1, 3.7], "r²SCAN+rVV10": [0.32, 1.34, -1.4, 1.1, 2.8], "optB88-vdW": [0.2, 1.21, 0.0, 2.2, 3.8], "RPBE": [0.18, 1.19, 0.1, 2.3, 3.9], "bonds_at_the_saddle": "C–C 2.40 Å", "log10_prefactor": 12.8}, {"step": "2 H* → H2*, with no saddle by assumption", "times": "7/3", "note": "Many starts of H2* fell apart as they relaxed on the learned potential PET-MAD, so the simulation lets it split and rejoin with no saddle, beside any path that has one. DFT didn't test that.", "reaction_energy_eV": {"rev-vdW-DF2": 0.71, "r²SCAN+rVV10": 0.77, "optB88-vdW": 0.67, "RPBE": 0.66}}, {"step": "H2* → H2(g)", "times": "7/3", "rev-vdW-DF2": [0.52, 0.52, 9.1, 9.9, 10.5], "r²SCAN+rVV10": [0.69, 0.69, 7.3, 8.5, 9.3], "optB88-vdW": [0.44, 0.44, 9.9, 10.6, 11.1], "RPBE": [0.28, 0.28, 11.6, 12.0, 12.3], "log10_prefactor": 14.5}, {"step": "Ru* → Ru(s)", "reaction_energy_eV": {"rev-vdW-DF2": -1.34, "r²SCAN+rVV10": -1.37, "optB88-vdW": -1.26, "RPBE": -1.24}}]}, {"dose": "O3", "sum": "11 O3(g) + 4/3 CHCC* → 4 CO2(g) + 2/3 H2(g) + 11 O2(g) + 3 O*", "steps": [{"step": "O3(g) → O2* + O*", "times": "11", "note": "No minimum was found for O3*, whose pieces stand for it.", "rev-vdW-DF2": [-5.37, 0.0, 5.1, 5.0, 5.0], "r²SCAN+rVV10": [-5.83, 0.0, 5.1, 5.0, 5.0], "optB88-vdW": [-5.46, 0.0, 5.1, 5.0, 5.0], "RPBE": [-4.38, 0.0, 5.1, 5.0, 5.0]}, {"step": "CHCC* → C2* + CH*", "times": "4/3", "rev-vdW-DF2": [-0.22, 1.0, 2.4, 4.2, 5.4], "r²SCAN+rVV10": [-0.32, 1.02, 2.2, 4.0, 5.3], "optB88-vdW": [-0.2, 1.01, 2.3, 4.1, 5.4], "RPBE": [-0.18, 1.01, 2.3, 4.1, 5.4], "bonds_at_the_saddle": "C–C 2.40 Å", "log10_prefactor": 13.0}, {"step": "C2* + O* → CCO*", "times": "4/3", "rev-vdW-DF2": [0.15, 2.1, -9.1, -5.2, -2.5], "r²SCAN+rVV10": [0.38, 2.34, -11.6, -7.3, -4.2], "optB88-vdW": [0.06, 2.11, -9.2, -5.3, -2.5], "RPBE": [-0.3, 2.02, -8.3, -4.5, -1.9], "bonds_at_the_saddle": "C–O 1.78 Å", "log10_prefactor": 13.3}, {"step": "CCO* → CO* + C*", "times": "4/3", "rev-vdW-DF2": [-0.63, 0.38, 9.0, 9.6, 10.0], "r²SCAN+rVV10": [-0.81, 0.31, 9.7, 10.2, 10.6], "optB88-vdW": [-0.62, 0.43, 8.4, 9.2, 9.7], "RPBE": [-0.59, 0.44, 8.4, 9.1, 9.6], "bonds_at_the_saddle": "C–C 1.76 Å", "log10_prefactor": 13.0}, {"step": "O2* → O2(g)", "times": "11", "rev-vdW-DF2": [1.0, 1.0, 5.8, 7.5, 8.7], "r²SCAN+rVV10": [0.82, 0.82, 7.7, 9.1, 10.1], "optB88-vdW": [1.02, 1.02, 5.5, 7.3, 8.5], "RPBE": [0.36, 0.36, 12.6, 13.1, 13.1], "log10_prefactor": 16.3}, {"step": "CH* → C* + H*", "times": "4/3", "rev-vdW-DF2": [0.05, 0.84, 5.2, 6.6, 7.6], "r²SCAN+rVV10": [-0.04, 0.82, 5.4, 6.8, 7.8], "optB88-vdW": [0.11, 0.9, 4.6, 6.1, 7.2], "RPBE": [0.12, 0.9, 4.7, 6.2, 7.2], "bonds_at_the_saddle": "C–H 1.62 Å", "log10_prefactor": 14.1}, {"step": "C* + O* → CO*", "times": "8/3", "rev-vdW-DF2": [0.25, 2.28, -10.4, -6.1, -3.2], "r²SCAN+rVV10": [0.44, 2.51, -12.7, -8.1, -4.8], "optB88-vdW": [0.18, 2.3, -10.6, -6.3, -3.3], "RPBE": [-0.21, 2.21, -9.6, -5.5, -2.6], "bonds_at_the_saddle": "C–O 1.77 Å", "log10_prefactor": 13.9}, {"step": "CO* + O* → CO2*", "times": "4", "values": "as above"}, {"step": "CO2* → CO2(g)", "times": "4", "values": "as above"}, {"step": "2 H* → H2*, with no saddle by assumption", "times": "2/3", "values": "as above"}, {"step": "H2* → H2(g)", "times": "2/3", "values": "as above"}]}]}, "competing_reactions": {"fastest_steps_of_each_reactant_and_ligand": {"Ru(tmm)(CO)3*": [{"step": "Ru(tmm)(CO)3* → Ru(CH2C(CH)CH2)(CO)3* + H*", "values": "as above"}, {"step": "Ru(tmm)(CO)3* → Ru(tmm)(CO)2* + CO*", "rev-vdW-DF2": [-0.79, 0.26, 9.1, 9.7, 10.1], "r²SCAN+rVV10": [-0.8, 0.28, 8.9, 9.4, 9.9], "optB88-vdW": [-0.86, 0.24, 9.4, 9.9, 10.2], "RPBE": [-0.97, 0.3, 8.7, 9.3, 9.8], "bonds_at_the_saddle": "Ru–C 2.22 Å", "log10_prefactor": 11.9}, {"step": "Ru(tmm)(CO)3* → Ru(CO)3* + tmm*", "note": "Its top is the highest of several saddles.", "rev-vdW-DF2": [-1.14, 0.41, 8.4, 9.1, 9.6], "r²SCAN+rVV10": [-1.18, 0.39, 8.6, 9.3, 9.7], "optB88-vdW": [-1.15, 0.49, 7.6, 8.4, 9.0], "RPBE": [-1.01, 0.68, 5.6, 6.8, 7.6], "bonds_at_the_saddle": "Ru–C 2.17 Å", "log10_prefactor": 12.7}, {"step": "Ru(tmm)(CO)3* → Ru(tmm)(CO)3(g)", "rev-vdW-DF2": [3.4, 3.4, -18.3, -12.0, -7.5], "r²SCAN+rVV10": [4.0, 4.0, -24.7, -17.2, -12.0], "optB88-vdW": [3.22, 3.22, -16.4, -10.3, -6.1], "RPBE": [1.07, 1.07, 6.5, 8.5, 9.9], "log10_prefactor": 17.9}], "tmm*": [{"step": "tmm* → CH2C(CH)CH2* + H*", "rev-vdW-DF2": [0.2, 0.77, 6.4, 7.6, 8.4], "r²SCAN+rVV10": [0.14, 0.75, 6.6, 7.7, 8.5], "optB88-vdW": [0.34, 0.91, 5.0, 6.4, 7.4], "RPBE": [0.33, 0.88, 5.2, 6.6, 7.6], "bonds_at_the_saddle": "C–H 1.60 Å", "log10_prefactor": 14.4}, {"step": "tmm* + O* → CH2C(CH)CH2* + OH*", "rev-vdW-DF2": [0.93, 1.88, -5.0, -1.8, 0.5], "r²SCAN+rVV10": [0.95, 1.96, -5.8, -2.5, -0.1], "optB88-vdW": [1.04, 2.02, -6.5, -3.0, -0.6], "RPBE": [0.99, 1.97, -6.0, -2.6, -0.2], "bonds_at_the_saddle": "C–H 1.50 Å, H–O 1.24 Å", "log10_prefactor": 14.8}], "CO*": [{"step": "CO* → CO(g)", "rev-vdW-DF2": [2.03, 2.03, -5.3, -1.7, 0.8], "r²SCAN+rVV10": [2.22, 2.22, -7.3, -3.4, -0.6], "optB88-vdW": [1.99, 1.99, -4.8, -1.3, 1.1], "RPBE": [1.65, 1.65, -1.2, 1.7, 3.7], "log10_prefactor": 16.2}, {"step": "CO* → C* + O*", "rev-vdW-DF2": [-0.25, 2.03, -8.7, -5.1, -2.5], "r²SCAN+rVV10": [-0.44, 2.07, -9.1, -5.4, -2.8], "optB88-vdW": [-0.18, 2.13, -9.8, -5.9, -3.2], "RPBE": [0.21, 2.42, -12.9, -8.5, -5.4], "bonds_at_the_saddle": "C–O 1.77 Å", "log10_prefactor": 12.8}]}, "the_precursor_alone": {"about": "One dose and purge of the precursor on the clean face at 400 °C, in rev-vdW-DF2's simulation.", "gases_given_off_less_taken_up_per_nm2": {"CO(g)": 13, "H2(g)": 10, "Ru(tmm)(CO)3(g)": -4.3, "C2H2(g)": 2.2, "CH3CCH(g)": 0.023}, "left_on_each_nm2": {"C2*": 5.3, "CHC*": 0.43, "CH2CC*": 0.36, "CH*": 0.33, "C*": 0.052}, "one_of_its_routes": "Ru(tmm)(CO)3(g) → Ru(s) + C2H2(g) + 3 CO(g) + 2 H2(g) + C2*", "steps": [{"step": "Ru(tmm)(CO)3(g) → Ru(tmm)(CO)3*", "values": "as above"}, {"step": "Ru(tmm)(CO)3* → Ru(CH2C(CH)CH2)(CO)3* + H*", "values": "as above"}, {"step": "Ru(CH2C(CH)CH2)(CO)3* → Ru(CO)3* + CH2C(CH)CH2*", "values": "as above"}, {"step": "Ru(CO)3* → Ru(CO)2* + CO*", "values": "as above"}, {"step": "CH2C(CH)CH2* → CH2C(C)CH2* + H*", "values": "as above"}, {"step": "CH2C(C)CH2* → CH2C(C)CH* + H*", "values": "as above"}, {"step": "CH2C(C)CH* → CH2CC* + CH*", "values": "as above"}, {"step": "Ru(CO)2* → Ru(CO)* + CO*", "values": "as above"}, {"step": "CH2CC* → CH2C* + C*", "rev-vdW-DF2": [-0.57, 1.02, 2.2, 4.1, 5.4], "r²SCAN+rVV10": [-0.69, 1.01, 2.3, 4.1, 5.4], "optB88-vdW": [-0.57, 1.03, 2.1, 4.0, 5.3], "RPBE": [-0.53, 1.03, 2.1, 4.0, 5.3], "bonds_at_the_saddle": "C–C 2.02 Å", "log10_prefactor": 13.1}, {"step": "Ru(CO)* → Ru* + CO*", "values": "as above"}, {"step": "CH2C* → CHC* + H*", "rev-vdW-DF2": [-0.1, 0.81, 6.2, 7.5, 8.4], "r²SCAN+rVV10": [-0.18, 0.77, 6.6, 7.8, 8.7], "optB88-vdW": [0.03, 0.94, 4.8, 6.3, 7.4], "RPBE": [0.05, 0.93, 4.9, 6.4, 7.4], "bonds_at_the_saddle": "C–H 1.48 Å", "log10_prefactor": 14.6}, {"step": "CHC* → C2* + H*", "values": "as above"}, {"step": "CO* → CO(g)", "times": "3", "values": "as above"}, {"step": "C* + H* → CH*", "rev-vdW-DF2": [-0.05, 0.79, 4.9, 6.4, 7.5], "r²SCAN+rVV10": [0.04, 0.86, 4.2, 5.8, 7.0], "optB88-vdW": [-0.11, 0.79, 5.0, 6.4, 7.5], "RPBE": [-0.12, 0.78, 5.1, 6.6, 7.6], "bonds_at_the_saddle": "C–H 1.62 Å", "log10_prefactor": 13.4}, {"step": "2 CH* → C2H2*", "values": "as above"}, {"step": "C2H2* → C2H2(g)", "rev-vdW-DF2": [3.22, 3.22, -17.1, -11.2, -7.1], "r²SCAN+rVV10": [3.5, 3.5, -20.1, -13.7, -9.2], "optB88-vdW": [3.0, 3.0, -14.8, -9.3, -5.5], "RPBE": [2.42, 2.42, -8.7, -4.2, -1.1], "log10_prefactor": 17.1}, {"step": "2 H* → H2*, with no saddle by assumption", "times": "2", "values": "as above"}, {"step": "H2* → H2(g)", "times": "2", "values": "as above"}, {"step": "Ru* → Ru(s)", "values": "as above"}]}, "by_thermodynamics": {"about": "Each reactant's most favourable overall reaction by itself or with the film, whatever its rate, among the calculated solids and this network's gases, by rev-vdW-DF2's free energy at 300 °C.", "Ru(tmm)(CO)3": {"reaction": "Ru(tmm)(CO)3(g) → Ru(s) + 4 C(s) + 3/2 CO2(g) + 3/2 CH4(g)", "electronic energy, and free energy at 200, 300 and 400 °C with each gas at 1 bar, in eV": {"rev-vdW-DF2": [-3.36, -4.34, -4.53, -4.72], "r²SCAN+rVV10": [-3.42, -4.4, -4.59, -4.78], "optB88-vdW": [-3.28, -4.26, -4.45, -4.64], "RPBE": [-2.65, -3.63, -3.83, -4.01]}, "agreement": "The functionals agree on the sign at 300 °C, where they differ by up to 0.76 eV, or 17% of its mean size."}, "O3": {"reaction": "3/2 Ru(s) + O3(g) → 3/2 RuO2(s)", "electronic energy, and free energy at 200, 300 and 400 °C with each gas at 1 bar, in eV": {"rev-vdW-DF2": [-6.59, -5.51, -5.3, -5.09], "r²SCAN+rVV10": [-7.4, -6.32, -6.11, -5.9], "optB88-vdW": [-7.05, -5.96, -5.75, -5.54], "RPBE": [-5.23, -4.15, -3.94, -3.73]}, "agreement": "The functionals agree on the sign at 300 °C, where they differ by up to 2.17 eV, or 41% of its mean size."}}, "decomposition_in_the_gas": {"method": "Single points in Gaussian bases in our DFT code, on PBE0-D3(BJ) structures, for the single steps that a search with the learned potential OrbMol-v2 found likeliest. Saddles have transition-state theory's rates, and bonds that break without one a ceiling, from rejoining at every collision. The rates are for 10 Pa of the vapour in 100 Pa of N2, and are forward ones alone, so less is lost where the products rejoin. Surfaces, chains and routes of several steps aren't counted, and can be far faster. Against 5 measured rates of silanes' and aluminium alkyls' eliminations at high pressure, the rates were off by a mean factor of 18.1 in ωB97M-V, 19.8 in PBE0-D3(BJ) and 86.0 in r²SCAN-D4. As free-energy barriers, in ωB97M-V, 8 differences between them of over 0.2 eV (0.68 on average) were 29% off, and 100% had the right sign. So ωB97M-V missed our pass mark (tenfold, with differences under 50% off and 85% right in sign). No transition metal's rate was checked, nor the slowing at low pressure. These rates aren't in the simulation.", "Ru(tmm)(CO)3": {"fastest_at_400_°C": "Ru(tmm)(CO)3 → Ru(tmm)(CO)2 + CO", "log10 of a ceiling on the calculated channels' forward rate per second at 200, 300 and 400 °C": {"ωB97M-V": [-0.9, 2.5, 4.6], "PBE0-D3(BJ)": [-3.2, 0.6, 3.2], "r²SCAN-D4": [-3.7, 0.2, 2.9], "ωB97M(2)": [-2.6, 1.1, 3.6], "CCSD(T)": [-1.5, 2.0, 4.3]}}, "O3": {"fastest_at_400_°C": "O3 → O2 + O", "log10 of a ceiling on the calculated channels' forward rate per second at 200, 300 and 400 °C": {"ωB97M-V": [0.5, 1.8, 2.7], "PBE0-D3(BJ)": [0.5, 1.8, 2.7], "r²SCAN-D4": [-1.4, 0.2, 1.4], "ωB97M(2)": [0.3, 1.6, 2.5], "CCSD(T)": [-1.6, 0.1, 1.3]}}}}, "simulated_growth": {"about": "Simulated every 25 °C. Growth is the metal's atoms a nm² in the last cycle, and counts from 0.15. It's unlimited, as in chemical vapour deposition, if it's over 30 or if a dose of the precursor by itself still deposits over a quarter as much after 200 to 1,900 s of it, on the shared steps, which lack any traps or routes that this cycle's add. That deposit may then still be changing, by tenfold or more. What one reactant deposits otherwise is named at about that share, and etching is a net loss of the metal. Such rates assume an endless supply of gas. Self-limited growth needn't be saturated, since the cycle may clear the residues that stop a reactant by itself. A window is where growth is self-limited, the metal's share of the deposit is within 9 at.% of the film's, the precursor doesn't go on depositing with its residues, and no foreign solid is named. One is named only if it's favoured at the end of every dose (in unlimited growth, of the precursor's), among the elements and the incomplete set of compounds, nearly all binary, that were calculated. The face also has to hold over one atom a nm² of each of its foreign elements, even if only in whole ligands, so a solid may be favoured within a window too. Of several, the one that gains most for each of its atoms is named, though another may be more stable. All four functionals put every checked deposition from a halide, a carbonyl or RuO4 too far uphill, by about half of its enthalpy's mean size, so a lack of growth, or etching, may be false even where they agree.", "doubt": "The precursor's carbon has no sink in the model's main runs, so any that stays shuts the face, and limits the growth by assumption. A lack of deposition by the precursor alone, or a window's upper end, is therefore no sign that it's stable. In the other limit, if its carbon can also become graphite with no barrier, which may be too easy, the precursor alone first goes on depositing at 300 °C in rev-vdW-DF2. Only bare C atoms and chains become graphite, so any other fragments can jam the face, and delay that by over 100 K. Whether rev-vdW-DF2 has a window rests on which adsorbates are assumed to crowd each other.", "rev-vdW-DF2": {"outcomes": {"50 °C": "no growth of Ru, with solid C favoured", "75 °C": "no growth of Ru, with solid RuO2 favoured", "100 to 375 °C": "self-limited growth", "400 to 425 °C": "self-limited growth; the precursor by itself deposits more if its residues can form RuC (which is unstable to its elements at 300 °C, and so stands for an impure film)", "450 to 650 °C": "unlimited growth, with solid C favoured; the precursor by itself deposits more if its residues can form RuC (which is unstable to its elements at 300 °C, and so stands for an impure film)"}, "°C": [100, 150, 200, 250, 300, 350, 400], "Ru in a cycle": [2.5, 3.6, 3.8, 3.9, 4.0, 4.6, 5.4], "Ru from the precursor alone, with no sink for its carbon": [0, 0, 0, 0, 0.01, 0.12, 0.43], "the same if its residues can form solids": [0, 0, 0.0057, 0, 0.0053, 0.26, 1.4], "Ru from the precursor alone, if its residues can form solids, and its carbon graphite, with no barrier": [0.018, 0, 0, 0, 5.3, 5.5, 9.0], "C left in broken ligands by its first dose": [8.2, 15, 16, 15, 15, 14, 13], "at_75_°C_where_the_cycles_give_no_growth": {"left_on_each_nm2": {"O*": 16, "CHCC*": 2.5, "RuO(tmm)*": 1.2, "H*": 1.2}}}, "r²SCAN+rVV10": {"outcomes": {"50 to 75 °C": "no growth of Ru, with solid C favoured", "100 to 125 °C": "no growth of Ru, with solid RuO2 favoured", "150 to 425 °C": "self-limited growth", "450 to 475 °C": "self-limited growth; the precursor by itself deposits more if its residues can form RuC (which is unstable to its elements at 300 °C, and so stands for an impure film)", "500 to 650 °C": "unlimited growth, with solid C favoured; the precursor by itself deposits more if its residues can form RuC (which is unstable to its elements at 300 °C, and so stands for an impure film)"}, "°C": [100, 150, 200, 250, 300, 350, 400], "Ru in a cycle": [0, 2.9, 3.7, 3.9, 4.0, 4.1, 5.0], "Ru from the precursor alone, with no sink for its carbon": [0.014, 0, 0, 0, 0, 0.042, 0.21], "the same if its residues can form solids": [0.014, 0, 0, 0, 0, 0.067, 0.51], "Ru from the precursor alone, if its residues can form solids, and its carbon graphite, with no barrier": [0.015, 0, 0, 0, 0.0056, 5.4, 6.0], "earlier_cycles_that_did_grow_where_the_last_doesn't,_if_ten_or_more": {"125 °C": 14}, "C left in broken ligands by its first dose": [7.9, 11, 16, 16, 15, 15, 14], "at_125_°C_where_the_cycles_give_no_growth": {"left_on_each_nm2": {"O*": 16, "RuO(tmm)*": 2.4, "H*": 2.1, "CHCC*": 0.077}}}, "optB88-vdW": {"outcomes": {"50 to 75 °C": "no growth of Ru, with solid RuO2 favoured", "100 to 350 °C": "self-limited growth", "375 to 650 °C": "unlimited growth, with solid C favoured; the precursor by itself deposits more if its residues can form RuC (which is unstable to its elements at 300 °C, and so stands for an impure film)"}, "°C": [100, 150, 200, 250, 300, 350, 400], "Ru in a cycle": [2.6, 3.7, 3.8, 4.0, 4.0, 4.6, 5.4], "Ru from the precursor alone, with no sink for its carbon": [0, 0, 0, 0.0052, 0.024, 0.96, 3.9], "the same if its residues can form solids": [0, 0, 0.006, 0, 0.047, 1.1, 6.3], "Ru from the precursor alone, if its residues can form solids, and its carbon graphite, with no barrier": [0, 0, 0, 0, 5.2, 5.5, 10], "C left in broken ligands by its first dose": [8.3, 16, 15, 15, 15, 14, 12], "at_75_°C_where_the_cycles_give_no_growth": {"left_on_each_nm2": {"O*": 16, "CHCC*": 1.9, "RuO(tmm)*": 1.6}}}, "RPBE": {"outcomes": {"50 to 100 °C": "no growth of Ru, with solid C favoured", "125 to 525 °C": "self-limited growth", "550 to 650 °C": "etching"}, "°C": [100, 150, 200, 250, 300, 350, 400], "Ru in a cycle": [0, 2.5, 2.2, 1.9, 1.5, 1.6, 1.0], "Ru from the precursor alone, with no sink for its carbon": [0, 0, 0, 0, 0, 0, 0], "Ru from the precursor alone, if its residues can form solids, and its carbon graphite, with no barrier": [0, 0, 5.4, 58, 910, 3600, 4700], "C left in broken ligands by its first dose": [5.5, 9.5, 9.1, 7.7, 5.0, 4.2, 4.2], "at_100_°C_where_the_cycles_give_no_growth": {"left_on_each_nm2": {"O*": 16, "RuO(tmm)*": 2.4, "CHCC*": 0.13}}}, "rev-vdW-DF2, if every adsorbate crowds every other": {"50 to 225 °C": "no growth of Ru, with solid RuO2 favoured", "250 to 275 °C": "no growth of Ru, with solid C favoured", "300 °C": "no growth of Ru, with solid RuO2 favoured", "325 °C": "no growth of Ru, with solid RuO2 favoured; the precursor by itself deposits more if its residues can form RuC (which is unstable to its elements at 300 °C, and so stands for an impure film)", "350 °C": "self-limited growth, with solid C favoured", "375 to 475 °C": "unlimited growth, with solid C favoured; the precursor by itself deposits more if its residues can form RuC (which is unstable to its elements at 300 °C, and so stands for an impure film)", "500 to 525 °C": "no growth of Ru, with solid RuO2 favoured; the precursor by itself deposits more if its residues can form RuC (which is unstable to its elements at 300 °C, and so stands for an impure film)", "550 to 650 °C": "etching; the precursor by itself deposits more if its residues can form RuC (which is unstable to its elements at 300 °C, and so stands for an impure film)"}}, "one_simulated_cycle": {"about": "Cycle 3 of rev-vdW-DF2's simulation at 250 °C, on each nm². Only the largest amounts are given.", "doses": [{"dose": "Ru(tmm)(CO)3", "gases_given_off_less_taken_up": {"H2(g)": 9.1, "CO(g)": 6.1, "CO2(g)": 5.8, "Ru(tmm)(CO)3(g)": -3.9, "H2O(g)": 0.024}, "left_after_its_purge": {"O*": 9.9, "CHCC*": 5.2, "CH*": 0.11}}, {"dose": "O3", "gases_given_off_less_taken_up": {"O2(g)": 25000000, "O3(g)": -17000000, "CO2(g)": 16, "H2(g)": 2.6, "H2O(g)": 0.064}, "left_after_its_purge": {"O*": 16}}]}, "simulated_window_up_to_400_°C": {"rev-vdW-DF2": "100 to 375 °C", "r²SCAN+rVV10": "150 to 400 °C", "optB88-vdW": "100 to 350 °C", "RPBE": "125 to 400 °C", "agreement": "All have one, and share 150 to 350 °C.", "rev-vdW-DF2, if every adsorbate crowds every other": "none", "what the precursor's own deposition leaves of each window if its carbon can also become graphite with no barrier": {"rev-vdW-DF2": "100 to 275 °C", "r²SCAN+rVV10": "150 to 300 °C", "optB88-vdW": "100 to 275 °C", "RPBE": "125 to 175 °C"}, "caveat": "Within rev-vdW-DF2's window, a long dose of the precursor by itself favours solid C. It might go on decomposing on that solid, which the model can't show, so a real window may end far lower.", "solids_within_a_cycle": "At 250 °C rev-vdW-DF2 favours solid C after Ru(tmm)(CO)3, by 1.01 eV an atom; and RuO2 after O3, by 0.84 eV an atom. The model keeps such atoms on top, for another dose to remove, so a real film may be less pure, or that solid.", "self-limited growth, without the window's other conditions": {"rev-vdW-DF2": "100 to 400 °C", "r²SCAN+rVV10": "150 to 400 °C", "optB88-vdW": "100 to 350 °C", "RPBE": "125 to 400 °C"}}}